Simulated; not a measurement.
{"formula": "ScRu2IrC", "space_group": "P4/mmm", "property": "Mössbauer parameters", "of": {"nucleus": "99Ru"}, "method": {"name": "r²SCAN", "program": "dft", "known_error": "In our tests its isomer shifts missed 11 measured ones by 0.06 mm/s on average, of a range of 1.9."}, "notes": ["The parameters are for atoms at rest. Velocities are for the γ ray of 89.4 keV. The coupling is eQVzz, for the excited level's tabulated quadrupole moment Q of +231 mb (Stone, IAEA, INDC(NDS)-0833, 2021).", "The isomer shift is against Ru metal, from the density at the nucleus by a straight line that is fitted to the measured shifts of 11 sites. Four of those are complex ions, which we calculated in salts of our own choice. We haven't compared this nucleus's calculated couplings with measured ones.", "Spin–orbit coupling is left out, which can move the gradients at and beside Ir. In our tests it moved some heavy elements' by next to nothing, and Bi's in Bi₂Se₃ by over half."], "structure": {"cell": {"a": 4.082, "c": 4.029}, "sites": [["Sc", "1a", 0, 0, 0], ["Ru", "2e", 0, 0.5, 0.5], ["Ir", "1c", 0.5, 0.5, 0], ["C", "1d", 0.5, 0.5, 0.5]], "relaxed_in": "r²SCAN", "starting_structure": "a calculated one from the Alexandria database"}, "values": {"sites": {"Ru": {"isomer_shift_mm_per_s": -0.37, "quadrupole_coupling_mm_per_s": 0.26, "Vzz_1e21_V_per_m2": 3.42, "asymmetry": 0.03, "Vzz_axis": "along c"}}}, "ground_state": {"method": "r²SCAN", "program": "dft", "energy_above_hull_meV_per_atom": 68, "magnetic_order": "none"}, "notes_on_the_results": {"notes": ["By Löwdin's projections, Ru's d orbitals hold 7.31 electrons, and dxy + dx²−y² − (dxz + dyz)/2 − dz² is −0.22, with z along the axis of Vzz. These counts move charge from anions to cations, so they compare only between sites with like neighbours, and to about 0.03 electron. A positive imbalance makes Vzz more positive, but uneven p orbitals, which aren't counted, often outweigh it."]}, "run_times": {"this_property": ["r²SCAN single point with electric field gradients, 2 runs (5 atoms): 14 s (2,662 k-points) and 23 s (5,488 k-points) on 4 vCPUs (Intel Xeon).", "r²SCAN single point (5 atoms, 1,296 k-points): 10 s on 4 vCPUs (Intel Xeon).", "Together these used 3.1 vCPU-minutes."]}}